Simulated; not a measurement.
{"formula": "YTiGe", "space_group": "I4/mmm", "property": "relaxed structure and formation energy", "method": {"name": "r²SCAN", "program": "dft", "known_error": "On alloys and other crystals with few anions or none in our tests, it missed measured formation enthalpies by 0.05 eV per atom and volumes by 1.5% on average. Its competing phases and elements may have used one too. Put on one zero, their energies agreed within 0.13 meV per atom in nine of ten, but about one magnetic run in fifty ended in another state."}, "notes": ["A learned potential took the relaxation's first steps, and DFT finished it. No distortion of lower symmetry was looked for, except any that an order of spins or orbitals brings, so the crystal may be unstable against one.", "The hull is built from a list of measured and predicted phases of these elements, in the same method. Most of those were relaxed by a learned potential and then loosely by DFT, which in a few left the potential's cell as it was.", "In our tests the cohesive energies of 22 transition metals missed by 0.4 eV per atom on average, and a compound carries its elements' errors in proportion.", "The states at the Fermi level are averaged over about 0.1 eV.", "r²SCAN can give a metal moments that are too large, or that the real one lacks, and can choose the wrong order."], "structure": {"cell": {"a": 4.057, "c": 15.437}, "sites": [["Y", "4e", 0, 0, 0.1745], ["Ti", "4c", 0, 0.5, 0], ["Ge", "4e", 0, 0, 0.378]], "relaxed_in": "r²SCAN", "before_relaxation": {"source": "a calculated one from the Materials Project", "space_group": "I4/mmm", "cell": {"a": 4.038, "c": 15.422}, "sites": [["Y", "4e", 0, 0, 0.1747], ["Ti", "4c", 0, 0.5, 0], ["Ge", "4e", 0, 0, 0.3782]]}}, "values": {"formation_energy_eV_per_atom": -0.813, "energy_above_hull_meV_per_atom": 0, "cohesive_energy_eV_per_atom": 5.04, "band_gap_eV": 0.0, "states_at_fermi_level_per_eV_per_atom": 0.45, "unenhanced_sommerfeld_coefficient_mJ_per_K2_per_mol_of_atoms": 1.05, "density_g_per_cm3": 5.47, "volume_Å3_per_atom": 21.17, "magnetic_order": "ferromagnetic", "kind_of_order_is_decided_in_this_method": true, "net_moment_μB_per_formula_unit": 1.83, "dimensions_of_bonding": 3, "is_polar": false, "nearest_neighbours_Å": {"Ti–Ge": 2.77, "Y–Ge": 2.98}, "neighbours": {"Y": "5 Ge (4 at 2.98 and 1 at 3.14 Å), 4 Ti at 3.37 Å and 4 Y at 3.70 Å", "Ti": "4 Ge at 2.77 Å, 4 Ti at 2.87 Å and 4 Y at 3.37 Å", "Ge": "4 Ti at 2.77 Å and 5 Y (4 at 2.98 and 1 at 3.14 Å)"}, "shortest_distances_of_other_pairs_Å": {"Ge–Ge": 3.77}, "lowest_mixture_of_other_formulas": [{"formula": "Y5Ge3", "space_group": "P6_3/mcm", "share_of_atoms": 0.533, "formation_energy_eV_per_atom": -0.927, "structure_is_from": "the Materials Project"}, {"formula": "Ti2Ge", "space_group": "P-62m", "share_of_atoms": 0.4, "formation_energy_eV_per_atom": -0.67, "structure_is_from": "Alexandria"}, {"formula": "Ti", "share_of_atoms": 0.067}], "energy_above_that_mixture_meV_per_atom": -50}, "measured": ["Measured at an unlisted temperature: a = 4.049 Å and c = 15.258 Å (Morozkin et al., Journal of Alloys and Compounds 297, 168, 2000; COD 1521602). The relaxed volume is 1.6% larger. Only the cell is compared, since that entry's coordinates are uncertain.", "Measured: volume 20.85 Å³/atom (diffraction)."], "notes_on_the_results": {"notes": ["The formation energy is relative to hcp Y (ferromagnetic in r²SCAN, unlike the real metal; the moments lower it by about 40 meV per atom), ω-Ti (lower in r²SCAN than its usual form) and diamond Ge.", "Another structure of this formula, a measured one (COD 1521601) in space group P4/nmm, is level with the crystal, and has nearly the same volume.", "The relaxed crystal is itself among the listed phases, one from the Materials Project, and the Materials Project or the COD lists a sample in its space group."]}, "run_times": {"relaxation_and_ground_state": ["The learned potential PET-MAD, first guess at the structure, which DFT may not use (6 atoms): 10 s on 4 vCPUs (AMD EPYC).", "r²SCAN single point, 7 runs: from 4 s (6 atoms, 64 k-points, spin-polarised) to 13 s (6 atoms, 800 k-points, spin-polarised) on 4 vCPUs (AMD EPYC), summing to 65 s.", "r²SCAN single point, 3 runs (spin-polarised): from 13 s (12 atoms, 392 k-points) to 25 s (24 atoms, 196 k-points) on 16 vCPUs (AMD EPYC), summing to 52 s.", "r²SCAN relaxation, 3 runs (spin-polarised): from 9 s (6 atoms, 400 k-points, 6 steps) to 26 s (24 atoms, 98 k-points, 5 steps) on 16 vCPUs (AMD EPYC), summing to 50 s.", "r²SCAN single point, 2 runs (spin-polarised, light settings): 43 s (12 atoms, 196 k-points) and 2.0 min (6 atoms, 400 k-points) on 4 vCPUs (AMD EPYC).", "r²SCAN single point, 4 runs (spin-polarised, light settings): from 13 s (12 atoms, 200 k-points) to 52 s (24 atoms, 144 k-points) on 16 vCPUs (AMD EPYC), summing to 2.1 min.", "r²SCAN single point with band energies (6 atoms, 800 k-points, bands at 172 k-points, spin-polarised): 12 s on 16 vCPUs (AMD EPYC).", "Together these used 80 vCPU-minutes."]}}